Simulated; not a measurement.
{"formula": "Hf4CuP", "space_group": "P4/mcc", "property": "surface energy and work function", "of": {"face": "(1 0 0)", "terminations": ["Cu, with Hf at 1.02 Å beneath it as cut", "Hf, with Hf at 1.20 Å and P at 2.20 Å beneath it as cut"]}, "method": {"name": "r²SCAN on a slab", "program": "dft", "known_error": "In our r²SCAN tests, work functions were 0.2 eV too low on average and up to 0.7 (37 faces of 16 crystals), and five elements' mean surface energies within 21% of measurement; compounds' are untested."}, "notes": ["The surface stress is rough: in our test on one face of a metal, it went from 0.8 to 1.9 N/m with the mesh and the thickness.", "The cut breaks 29.7 Hf–Hf (2.86 to 3.46 Å) and 23.8 Hf–Cu (2.77 Å) bonds per nm², for the two new faces together.", "The slab's two sides differ, so its energy and stress are their means, and any pair of numbers is in the order of the terminations.", "The slab is bare and stoichiometric. A learned potential (PET-OMat) chose its cut and starting positions, from which r²SCAN relaxed it, with its middle held. A reconstruction may have been missed, and no other thickness was tried.", "The values leave out spin–orbit coupling."], "structure": {"cell": {"a": 6.44, "c": 5.225}, "sites": [["Hf", "8m", 0.159, 0.345, 0], ["Cu", "2a", 0, 0, 0.25], ["P", "2c", 0.5, 0.5, 0.25]], "relaxed_in": "r²SCAN", "starting_structure": "a calculated one from the Materials Project", "slab": {"atoms": 24, "thickness_A": 12.9, "surface_cell": {"a": 5.22, "b": 6.44, "gamma": 90.0}}}, "values": {"mean_surface_energy_J_per_m2": 2.22, "work_function_eV": [3.97, 3.61], "mean_tensile_surface_stress_averaged_over_directions_N_per_m": 2.0, "outer_atoms_move_out_from_slab_middle_A": [{"Cu": -0.08}, {"Hf": -0.14}]}, "ground_state": {"method": "r²SCAN", "program": "dft", "energy_above_hull_meV_per_atom": 60, "magnetic_order": "none"}, "notes_on_the_results": {"notes": ["Another cut of this face gives 2.21 J/m²."]}, "run_times": {"this_property": ["The learned potential PET-OMat, first guess at the structure, which DFT may not use (12 atoms): 7 s on 4 vCPUs (Intel Xeon).", "The learned potential PET-OMat, screening and relaxations of candidate slabs, 3 runs (at most 112 atoms): from 37 s (1 face) to 1.9 min (13 faces) on 16 vCPUs, summing to 3.3 min.", "r²SCAN relaxation in a fixed cell, 5 runs (cell with vacuum): from 40 s (24 atoms, 36 k-points, 5 steps) to 92 s (36 atoms, 30 k-points, 6 steps) on 16 vCPUs, summing to 5.3 min.", "r²SCAN single point, 10 runs: from 17 s (12 atoms, 1,053 k-points) to 2.3 min (48 atoms, 36 k-points, cell with vacuum) on 16 vCPUs, summing to 9.5 min.", "Together these used 4.8 vCPU-hours.", "These runs were for 5 cuts of its faces together."]}}